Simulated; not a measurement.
{"material": "amorphous Si₇₅N₂₅ at 2.448 g/cm³", "family": "covalent amorphous films", "design": {"base": "Si", "second": "N", "second_percent": 25, "third": null, "third_percent": 0, "fourth": null, "fourth_percent": 0, "packing": 96}, "nominal_atomic_percent": {"N": 25.0, "Si": 75.0}, "method": "Learned potentials (NEPs) cooled 6 melts of about 100 atoms (starting temperature 3000 to 3300 K) at 5.3 to 87 K/ps, at the design's density. Of several coolings of each, the amorphous one of lowest energy was annealed by the learned potential PET-MAD. The amorphous ones were 6 from NEP89. r²SCAN+rVV10 then relaxed each glass's atoms at 0 K. Springs hindered gas molecules from forming while it was hot, and where there is Si they also hinder any O from bonding to C or H. The density is an input. So fast a quench leaves far more dangling bonds than a real film has, and the composition may really crystallise or unmix. VASP then calculated the cells in r²SCAN+rVV10 at one k-point, without spin. A cell counts as relaxed if no force is over 0.15 eV/Å. A learned potential proposes how the ions follow a strain or a field, and directions in which it slides are pinned. That can leave one cell's modulus a fifth too high. The moduli are Voigt's averages, an upper bound. Neighbours are counted within 0.4 Å of the sum of their covalent radii but not across four-membered rings, and their means are over the atoms other than hydrogen. The mean bond length averages each kind of bond's median, and leaves out bonds to hydrogen. The formation energy is from the elements' crystals and molecules, whose runs had their own cutoff and k-meshes, with no correction. The electrons' responses are plain r²SCAN's. The spectrum is of independent electrons on a finer mesh, with the empty bands raised by HSE06's shift. The index is at 633 nm, from ε∞ in a finite field, with that spectrum's dispersion. A defect's absorption can pull a cell's index below √ε∞.", "check_against_measurements": {"summary": "Against measurements on deposited films, at their measured densities, this method's mean error, and its root-mean-square error in a change, were: Young's modulus 15% high and 31% (9 cases, and 4 with no value); index 31% high and 76% (10 cases, and 7 with no value); dielectric constant κ 4% low and 23% (13 cases, and 1 with no value). Over amorphous materials of all sorts, they were 1% high and 2% for 50 bond lengths, and 1% high and 13% for 53 coordination numbers. The index did no better than predicting no change. No formation energy or thermal conductivity was compared.", "properties": {"Young's modulus": {"bar": "missed, with an error in a change of 31%, against a bar of 22% and 143% for predicting no change", "least_change_taken_as_resolved": "37%"}, "dielectric constant κ": {"bar": "missed, with an error in a change of 23%, against a bar of 15% and 40% for predicting no change", "least_change_taken_as_resolved": "27%"}, "mean bond length": {"bar": "missed, with an error in a change of 2.7% among films, against a bar of 2% and 22% for predicting no change", "least_change_taken_as_resolved": "4%"}, "mean coordination number": {"bar": "missed, with an error in a change of 13% (15% among films), against a bar of 10% and 69% for predicting no change", "least_change_taken_as_resolved": "17%"}}, "failed": {"refractive index": "an error in a change of 76%, against a bar of 3.5% and 18% for predicting no change"}}, "density_g_per_cm3": {"mean": 2.448, "standard_error": 0.0, "cells": 6}, "youngs_modulus_gpa": {"mean": 140.778, "standard_error": 2.075, "cells": 6}, "refractive_index": {"mean": 3.581, "standard_error": 0.078, "cells": 3}, "static_dielectric_constant": {"mean": 13.182, "standard_error": 0.721, "cells": 2}, "mean_coordination": {"mean": 3.727, "standard_error": 0.017, "cells": 6}, "mean_bond_length_angstrom": {"mean": 2.122, "standard_error": 0.004, "cells": 6}, "formation_energy_ev_per_atom": {"mean": -0.269, "standard_error": 0.006, "cells": 6}, "pressure_gpa": {"mean": -1.869, "standard_error": 0.236, "cells": 6}, "reuss_lower_bound_on_youngs_modulus_gpa": 138.822, "neighbours": {"N": {"Si": {"number": 3.033, "median_distance_angstrom": 1.757}}, "Si": {"N": {"number": 1.011, "median_distance_angstrom": 1.757}, "Si": {"number": 2.947, "median_distance_angstrom": 2.373}}}, "notes_on_the_results": {"remarks": ["Cell 1 gave no response to a field. Its ε∞ was very uneven or far too large, as a level in the gap can make it, and is left out.", "Cell 2 gave no ions' response. The learned potential, which proposes the ions' moves, kept sliding into other minima.", "HSE06's highest filled and lowest empty levels at Γ, which may be a defect's, lie 0.51, 1.01, 1.01, 0.78 eV apart in the cells. It puts the six levels on each side of the gap 0.41 eV further apart, on average, than r²SCAN does.", "The cells' own indices are 3.630, 3.688, 3.425.", "These cells' mean spectrum absorbs at the index's wavelength (α is about 100,000 cm⁻¹), so that figure is the real part."]}, "run_times": ["melt and quenches on learned NEPs in LAMMPS, and an anneal on PET-MAD-S 1.6, 6 runs (97 to 103 atoms): 4,269 to 5,454 s each on 4 vCPUs (AMD EPYC).", "r²SCAN+rVV10 relaxation in VASP, 6 runs (97 to 103 atoms): 321 to 2,234 s each on 16 vCPUs (AMD EPYC).", "r²SCAN response to a field in VASP, 4 runs (97 to 103 atoms): 1,208 to 2,361 s each on 16 vCPUs (AMD EPYC, Intel Xeon).", "r²SCAN+rVV10 force constants in VASP, 3 runs (97 to 103 atoms): 583 to 1,027 s each on 16 vCPUs (AMD EPYC).", "r²SCAN+rVV10 elastic constants in VASP, 6 runs (97 to 103 atoms): 818 to 1,535 s each on 16 vCPUs (AMD EPYC).", "HSE06 levels in VASP, 4 runs (97 to 103 atoms): 105 to 157 s each on 16 vCPUs (AMD EPYC).", "r²SCAN optical spectrum in VASP, 4 runs (97 to 103 atoms): 308 to 857 s each on 16 vCPUs (AMD EPYC, Intel Xeon).", "r²SCAN+rVV10 force constants in VASP, with no result: 500 s on 16 vCPUs (AMD EPYC)."]}